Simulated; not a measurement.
{"formula": "CaY2Zn", "space_group": "P4/mmm", "property": "Bader charges", "method": {"name": "r²SCAN, with Bader's analysis of the density", "program": "our DFT code", "known_error": "In our tests on over 100 crystals, our DFT code's and VASP's mean charges of an element differed by 0.01 e in the median, and by about 0.3 e at most, in perchlorates, where our DFT code's match a calculation with all the electrons."}, "notes": ["A Bader charge is not an oxidation state: in a salt it's usually smaller, and in an alloy it also counts how the atoms share the space.", "Our own script averages the atoms' charges, and gives any maximum of the density on a bond between two like atoms of a non-metal or metalloid to those atoms.", "Electrons between the atoms, as in an electride, count as an atom's unless the density has a maximum there."], "caution": "The crystal's structure or ground state is in some doubt; see the notes after the results.", "structure": {"cell": {"a": 3.619, "c": 9.247}, "sites": [["Ca", "1a", 0, 0, 0], ["Y", "2h", 0.5, 0.5, 0.3188], ["Zn", "1b", 0, 0, 0.5]], "relaxed_in": "r²SCAN", "starting_structure": "a calculated one from the Alexandria database"}, "values": {"mean_charges_e": {"Ca": 1.08, "Y": 0.51, "Zn": -2.11}, "mean_basin_volumes_Å3": {"Ca": 20.6, "Y": 32.8, "Zn": 35.0}}, "ground_state": {"method": "r²SCAN", "program": "our DFT code", "energy_above_hull_meV_per_atom": 72, "magnetic_order": "antiferromagnetic"}, "notes_on_the_results": {"notes": ["The remaining notes are on the crystal's structure and ground state.", "Only some starts reach its moments, and DFT often gives such a metal moments that the real one lacks, so this one's may not be real."]}, "run_times": {"this_property": ["Our DFT code, r²SCAN single point with Bader charges, 2 runs (8 atoms, 972 k-points, spin-polarised): 28 to 29 s each on 16 vCPUs (AMD EPYC)."]}}